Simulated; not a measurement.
{"formula": "Mg2SiSe4", "space_group": "Pnma", "property": "orbital make-up of the electronic states", "method": {"name": "r²SCAN, with Löwdin's projections of the states", "program": "our DFT code", "known_error": "In our tests on 61 crystals, our DFT code and VASP agreed within 0.05 eV on a centre and 1 point on a share nine times in ten, but another choice of orbitals often changes a share by 10 to 60% of itself, and typically moves a centre by 0.1 eV, or by 0.3 for an early metal's d and 0.7 for a metal's p."}, "notes": ["Our DFT code projects the states on free atoms' orbitals, made orthogonal by Löwdin's method, and our own script averages over energy, so counts and shares are approximate.", "A shell's centre is the mean energy of the middle 80% of its filled states, over all its element's atoms, and its marks are the means around their 10% and 90% points. Its count includes its share of the bonds, so a formally empty shell has one too.", "Energies are from the valence-band top, and states are counted down to −17 eV. A shell may have gaps between its marks, so its centre is a mean and needn't be a level. Weight in a distant band can pull a mark far out, and the centre too.", "The shares of the highest filled and the lowest empty state are means over any states that are degenerate with them. Those within 0.3 eV can differ, since a flatter band nearby can outweigh that state.", "These states are calculated without spin–orbit coupling, which would split Se 4p.", "The remaining notes are on the crystal's structure and ground state.", "The gap in r²SCAN is typically 20 to 30% too narrow, by our tests."], "caution": "Some of these results are doubtful; see the notes after them.", "values": {"filled_shells": {"Si 3p": {"electrons_per_atom": 2.3, "centre_eV": null, "lower_mark_eV": null, "upper_mark_eV": -2.4}, "Se 4p": {"electrons_per_atom": 4.9, "centre_eV": -2.12, "lower_mark_eV": -4.7, "upper_mark_eV": -0.5}}, "shares_within_0.3_eV_of_the_valence_band_top_percent": {"Se 4p": 98, "the rest": 2}, "shares_within_0.3_eV_of_the_conduction_band_bottom_percent": {"Se 4p": 39, "Si 3p": 6, "the rest": 56}, "shares_of_the_highest_filled_state_percent": {"Se 4p": 99, "the rest": 1}, "shares_of_the_lowest_empty_state_percent": {"Se 4p": 30, "Si 3p": 11, "the rest": 59}}, "structure": {"cell": {"a": 13.405, "b": 7.831, "c": 6.254}, "sites": [["Mg", "4a", 0, 0, 0], ["Mg", "4c", 0.2318, 0.25, 0.4939], ["Si", "4c", 0.4111, 0.25, 0.9045], ["Se", "4c", 0.0677, 0.25, 0.7431], ["Se", "4c", 0.4076, 0.25, 0.2646], ["Se", "8d", 0.1673, 0.5212, 0.2491]], "relaxed_in": "r²SCAN", "starting_structure": "a calculated one from the Materials Project"}, "ground_state": {"method": "r²SCAN", "program": "our DFT code", "energy_above_hull_meV_per_atom": 0, "magnetic_order": "none"}, "notes_on_the_results": {"notes": ["Part of Si 3p lies far down, among the s bands, which pull its lower mark down to −12.5 eV, and can pull its centre too, which comes out at −6.00 eV, so neither is given as a value.", "The rest of the states lies in shells that aren't named, such as most elements' outer s, or in no orbital, as between the atoms. At the conduction-band bottom it is so large that the named shells are a poor description. Most metals' empty p shells aren't projected on, so their neighbours' counts and shares take in part of that weight."]}, "run_times": {"this_property": ["Our DFT code, r²SCAN single point with density of states (28 atoms, 48 k-points, 315-point k-mesh for the density of states): 82 s on 16 vCPUs (AMD EPYC)."]}}